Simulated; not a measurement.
{"formula": "FeSe2", "space_group": "Pnnm", "property": "sound speeds, the Debye temperature, and rough estimates of the thermal conductivity", "method": {"name": "Christoffel's equation for sound, starting from the crystal as relaxed in LDA", "program": "dft", "run_in": "LDA", "by_quantity": ["Debye temperature, longitudinal speed of sound, transverse speed of sound: LDA, from the elastic constants"], "in_general": "The elastic constants, from strained cells in the ground state's own method, give the speeds and the Debye temperature. Cahill's model gives the conductivity of a glass, and Slack's formula a rough one for the crystal, with no scattering calculated and the anharmonicity guessed from Poisson's ratio. In our test on 51 measured crystals, with r²SCAN's elastic constants, Slack's was typically off by a factor of 2.6, either way. The ground state's own program gives the stresses. Our own scripts fit the elastic constants to them, and apply the published formulas."}, "structure": {"cell": {"a": 4.685, "b": 5.644, "c": 3.517}, "sites": [["Fe", "2a", 0, 0, 0], ["Se", "4g", 0.2194, 0.3662, 0]], "relaxed_in": "LDA", "starting_structure": "a measured one from the Crystallography Open Database"}, "values": {"longitudinal_sound_speed_of_a_polycrystal_in_km/s": 6.21, "shear_sound_speed_of_a_polycrystal_in_km/s": 3.79, "Debye_mean_of_the_sound_speeds_in_km/s": 4.16, "highest_sound_speed_in_any_direction_in_km/s": 6.8, "lowest_sound_speed_in_any_direction_in_km/s": 3.23, "acoustic_impedance_of_a_polycrystal_in_MRayl": 47.4, "Debye_temperature_from_the_elastic_constants_in_K": 496, "least_lattice_thermal_conductivity_at_300_K_by_Cahill's_model_in_W/(m_K)": 1.06, "lattice_thermal_conductivity_at_300_K_by_Slack's_formula_in_W/(m_K)": 42.4}, "notes_on_the_results": {"notes": ["Sound, from the elastic constants by the DFT code's LDA: in a polycrystal 6.21 km/s lengthwise and 3.79 in shear, from a bulk modulus of 149 GPa, a shear modulus of 109 GPa and a density of 7.63 g/cm³. Its acoustic impedance is 47.4 MRayl.", "The three waves' speeds in km/s are 5.80, 4.27 and 4.02 along a; 6.80, 4.27 and 3.25 along b; 6.06, 4.02 and 3.25 along c. Over all directions they range from 3.23 to 6.80.", "Debye temperature: 496 K, from a mean speed of 4.16 km/s, which is over the single crystal's directions and weights the slowest waves most.", "Cahill's model gives 1.06 W/(m K) at 300 K for the conductivity that its lattice would have as a glass, which is roughly the least that it could have.", "Slack's formula gives 42 W/(m K) at 300 K, for 6 atoms in the primitive cell and a Grüneisen parameter of 1.30, which is only guessed from Poisson's ratio, 0.20. No scattering of phonons was calculated."]}, "run_times": {"this_calculation": ["LDA relaxation in a fixed cell for the elastic constants, 6 runs (6 atoms, 3,420 k-points, 3 steps): 25 to 38 s each on 16 vCPUs (AMD EPYC), summing to 3.2 min."]}}